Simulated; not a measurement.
{"material": "Al₀.₄₃₇₅Ga₀.₅₆₂₅N/Al₀.₁₂₅Ga₀.₈₇₅N on GaN(0001)", "family": "junctions of wurtzite nitrides and oxides", "design": {"substrate": "GaN", "face": "0001", "first": "Al0.4375Ga0.5625N", "second": "Al0.125Ga0.875N"}, "junction": "Al₀.₄₃₇₅Ga₀.₅₆₂₅N/Al₀.₁₂₅Ga₀.₈₇₅N on GaN(0001)", "substrate": "GaN", "face": "0001", "method": "VASP. Each layer is strained to the substrate's lattice and relaxed in r²SCAN+rVV10. Its band edges are HSE06's, plus the shift that spin–orbit coupling gives the valence edge in r²SCAN. A superlattice of the two, relaxed in r²SCAN, lines them up. An alloy's conduction edge is the centre of its lowest unfolded valley.", "check_against_measurements": {"summary": "Against ten measured wurtzite junctions, all with GaN or ZnO as one side, changes in the barrier for holes were worse than predicting none. That comes from ScAlN on GaN, which missed a second-hand value (Jin et al., 2020, as quoted by Lonergan et al., 2026) by 0.79 eV. Our DFT code gives the same barrier within 0.01, and the cause is unchecked. Scandium was left out of these rules after that was seen. The other nine missed by 0.07 on average, where their measured barriers average only 0.11 and none is over 0.25, so they miss the bar too. Of four barriers for electrons, two came out at about half the measured value, and one at over twice it. Larger barriers are unchecked, and the gaps weren't scored.", "properties": {"barrier for electrons": {"bar": "missed, with only four measured junctions against the six needed, which were 0.18 eV off on barriers that average 0.33", "least_change_taken_as_resolved": "0.35 eV"}, "barrier for holes": {"bar": "missed, with an error in a change of 0.25 eV, or 0.09 without one junction with scandium, where predicting no change has 0.17 and the bar is half of that", "least_change_taken_as_resolved": "0.35 eV"}}, "failed": {"barrier for holes, counting one junction with scandium, which was then left out of the family": "an error in a change of 0.25 eV, against a bar of 0.09 and 0.17 for predicting no change"}}, "limits": "The atoms are at rest and the interfaces abrupt. Each layer is taken as coherent and uniform, whether or not it could be grown so. This method's gaps are mostly too small, by up to about 0.3 eV in cubic III–V compounds, 0.5 in cubic II–VI ones and 0.9 in ZnO, so it can close a narrow gap that is really open. On this polar face the layers' polarisation gives them fields. The barriers are the steps at the interfaces, without those. An alloy's small cell can split its top valence bands without any strain, which lifts its valence edge. The small cell also mixes the valleys, so the conduction edge can lie 0.3 eV above the cell's lowest level, and is then uncertain by about 0.1. The line-up is the mean over two cuts of the alloy's cell, of which the first is shown.", "definition": "A barrier is the step in energy that a carrier meets in passing from the first layer into the second, as the mean of the superlattice's two interfaces. For electrons it is the second layer's conduction edge less the first's, and for holes the first layer's valence edge less the second's.", "barriers_eV": {"HSE06": {"electrons": -0.364, "holes": -0.172}, "HSE06 with spin–orbit coupling": {"electrons": -0.364, "holes": -0.172}}, "alignment_as_calculated": "of type I, with both carriers in the second layer, though its smaller barrier is near enough to zero for the method's error to change the type", "fields_along_0001_in_the_superlattices_layers_MV_per_cm": [1.3, -1.6], "first_layer": {"material": "Al0.4375Ga0.5625N", "cell": "one special quasirandom structure of 32 atoms", "unstrained_a_by_Vegards_law_A": 3.147, "mean_strain_in_plane_percent": 1.11, "strain_along_growth_axis_percent": -0.41, "mean_tensile_stress_in_plane_GPa": 5.3, "mean_bond_lengths_A": {"Al–N": 1.905, "Ga–N": 1.956}, "band_gap_eV": {"HSE06": 4.002, "HSE06 with spin–orbit coupling": 4.003}, "HSE06_valleys_above_conduction_edge_eV": {"Γ": [0.0], "U": [1.68, 1.68, 1.68], "M": [2.38, 2.34, 2.36], "K": [2.34]}, "r2SCAN_splitting_of_top_two_valence_bands_by_strain_and_the_cells_low_symmetry_eV": 0.102, "structure_before_relaxing": {"cell_A": [[6.364, 0.0, 0.0], [-3.182, 5.511, 0.0], [0.0, 0.0, 10.111]], "symbols": ["Al", "N", "Al", "N", "Ga", "N", "Ga", "N", "Al", "N", "Al", "N", "Ga", "N", "Ga", "N", "Ga", "N", "Ga", "N", "Al", "N", "Ga", "N", "Ga", "N", "Al", "N", "Ga", "N", "Al", "N"], "positions_A": [[0.0, 1.837, 1.264], [0.0, 1.837, 3.16], [1.591, 0.919, 3.792], [1.591, 0.919, 0.632], [0.0, 1.837, 6.319], [0.0, 1.837, 8.215], [1.591, 0.919, 8.847], [1.591, 0.919, 5.687], [-1.591, 4.593, 1.264], [-1.591, 4.593, 3.16], [0.0, 3.674, 3.792], [0.0, 3.674, 0.632], [-1.591, 4.593, 6.319], [-1.591, 4.593, 8.215], [0.0, 3.674, 8.847], [0.0, 3.674, 5.687], [3.182, 1.837, 1.264], [3.182, 1.837, 3.16], [4.773, 0.919, 3.792], [4.773, 0.919, 0.632], [3.182, 1.837, 6.319], [3.182, 1.837, 8.215], [4.773, 0.919, 8.847], [4.773, 0.919, 5.687], [1.591, 4.593, 1.264], [1.591, 4.593, 3.16], [3.182, 3.674, 3.792], [3.182, 3.674, 0.632], [1.591, 4.593, 6.319], [1.591, 4.593, 8.215], [3.182, 3.674, 8.847], [3.182, 3.674, 5.687]]}, "structure_after_relaxing": {"cell_A": [[6.364, 0.0, 0.0], [-3.182, 5.511, 0.0], [0.0, 0.0, 10.137]], "symbols": ["Al", "N", "Al", "N", "Ga", "N", "Ga", "N", "Al", "N", "Al", "N", "Ga", "N", "Ga", "N", "Ga", "N", "Ga", "N", "Al", "N", "Ga", "N", "Ga", "N", "Al", "N", "Ga", "N", "Al", "N"], "positions_A": [[0.004, 1.837, 1.272], [0.036, 1.854, 3.171], [1.59, 0.916, 3.771], [1.558, 0.897, 0.693], [0.008, 1.84, 6.3], [0.004, 1.841, 8.246], [1.594, 0.918, 8.867], [1.627, 0.935, 5.672], [-1.596, 4.592, 1.271], [-1.597, 4.593, 3.182], [-0.005, 3.673, 3.758], [-0.037, 3.655, 0.704], [-1.592, 4.592, 6.301], [-1.624, 4.574, 8.258], [-0.006, 3.675, 8.879], [-0.002, 3.676, 5.651], [3.18, 1.845, 1.264], [3.147, 1.861, 3.213], [4.774, 0.922, 3.787], [4.807, 0.941, 0.676], [3.174, 1.842, 6.308], [3.175, 1.878, 8.216], [4.767, 0.924, 8.853], [4.738, 0.937, 5.739], [1.601, 4.588, 1.263], [1.597, 4.553, 3.218], [3.188, 3.675, 3.786], [3.222, 3.694, 0.616], [1.592, 4.583, 6.311], [1.621, 4.569, 8.273], [3.185, 3.67, 8.855], [3.184, 3.634, 5.678]]}}, "second_layer": {"material": "Al0.125Ga0.875N", "cell": "one special quasirandom structure of 32 atoms", "unstrained_a_by_Vegards_law_A": 3.172, "mean_strain_in_plane_percent": 0.32, "strain_along_growth_axis_percent": -0.09, "mean_tensile_stress_in_plane_GPa": 1.6, "mean_bond_lengths_A": {"Al–N": 1.899, "Ga–N": 1.949}, "band_gap_eV": {"HSE06": 3.467, "HSE06 with spin–orbit coupling": 3.466}, "HSE06_valleys_above_conduction_edge_eV": {"Γ": [0.0], "U": [2.03, 2.03, 2.03], "K": [2.87], "M": [2.89, 2.9, 2.89]}, "r2SCAN_splitting_of_top_two_valence_bands_by_strain_and_the_cells_low_symmetry_eV": 0.006, "structure_before_relaxing": {"cell_A": [[6.364, 0.0, 0.0], [-3.182, 5.511, 0.0], [0.0, 0.0, 10.291]], "symbols": ["Al", "N", "Ga", "N", "Ga", "N", "Ga", "N", "Ga", "N", "Al", "N", "Ga", "N", "Ga", "N", "Ga", "N", "Ga", "N", "Ga", "N", "Ga", "N", "Ga", "N", "Ga", "N", "Ga", "N", "Ga", "N"], "positions_A": [[0.0, 1.837, 1.286], [0.0, 1.837, 3.216], [1.591, 0.919, 3.859], [1.591, 0.919, 0.643], [0.0, 1.837, 6.432], [0.0, 1.837, 8.361], [1.591, 0.919, 9.004], [1.591, 0.919, 5.788], [-1.591, 4.593, 1.286], [-1.591, 4.593, 3.216], [0.0, 3.674, 3.859], [0.0, 3.674, 0.643], [-1.591, 4.593, 6.432], [-1.591, 4.593, 8.361], [0.0, 3.674, 9.004], [0.0, 3.674, 5.788], [3.182, 1.837, 1.286], [3.182, 1.837, 3.216], [4.773, 0.919, 3.859], [4.773, 0.919, 0.643], [3.182, 1.837, 6.432], [3.182, 1.837, 8.361], [4.773, 0.919, 9.004], [4.773, 0.919, 5.788], [1.591, 4.593, 1.286], [1.591, 4.593, 3.216], [3.182, 3.674, 3.859], [3.182, 3.674, 0.643], [1.591, 4.593, 6.432], [1.591, 4.593, 8.361], [3.182, 3.674, 9.004], [3.182, 3.674, 5.788]]}, "structure_after_relaxing": {"cell_A": [[6.364, 0.0, 0.0], [-3.182, 5.511, 0.0], [0.0, 0.0, 10.3]], "symbols": ["Al", "N", "Ga", "N", "Ga", "N", "Ga", "N", "Ga", "N", "Al", "N", "Ga", "N", "Ga", "N", "Ga", "N", "Ga", "N", "Ga", "N", "Ga", "N", "Ga", "N", "Ga", "N", "Ga", "N", "Ga", "N"], "positions_A": [[0.0, 1.84, 1.289], [-0.0, 1.879, 3.19], [1.584, 0.922, 3.846], [1.553, 0.937, 0.676], [0.0, 1.844, 6.422], [-0.0, 1.839, 8.37], [1.587, 0.919, 9.016], [1.589, 0.919, 5.796], [-1.587, 4.592, 1.289], [-1.556, 4.574, 3.244], [-0.0, 3.668, 3.84], [0.0, 3.633, 0.67], [-1.582, 4.589, 6.421], [-1.586, 4.593, 8.376], [-0.0, 3.671, 9.018], [-0.0, 3.671, 5.739], [3.182, 1.836, 1.28], [3.182, 1.838, 3.225], [4.78, 0.922, 3.846], [4.811, 0.937, 0.676], [3.182, 1.835, 6.431], [3.182, 1.834, 8.385], [4.777, 0.919, 9.016], [4.775, 0.919, 5.796], [1.587, 4.592, 1.289], [1.556, 4.574, 3.244], [3.182, 3.676, 3.855], [3.182, 3.677, 0.654], [1.582, 4.589, 6.421], [1.586, 4.593, 8.376], [3.182, 3.676, 9.005], [3.182, 3.674, 5.805]]}}, "superlattice_before_relaxing": {"cell_A": [[6.364, 0.0, 0.0], [-3.182, 5.511, 0.0], [0.0, 0.0, 30.655]], "symbols": ["Al", "N", "Al", "N", "Ga", "N", "Ga", "N", "Al", "N", "Al", "N", "Ga", "N", "Ga", "N", "Ga", "N", "Ga", "N", "Al", "N", "Ga", "N", "Ga", "N", "Al", "N", "Ga", "N", "Al", "N", "Al", "N", "Al", "N", "Al", "N", "Al", "N", "Ga", "N", "Ga", "N", "Ga", "N", "Al", "N", "Al", "N", "Ga", "N", "Ga", "N", "Ga", "N", "Ga", "N", "Al", "N", "Ga", "N", "Ga", "N", "Ga", "N", "Ga", "N", "Ga", "N", "Ga", "N", "Ga", "N", "Ga", "N", "Ga", "N", "Ga", "N", "Al", "N", "Ga", "N", "Ga", "N", "Al", "N", "Ga", "N", "Ga", "N", "Ga", "N", "Ga", "N"], "positions_A": [[0.004, 1.837, 1.272], [0.036, 1.854, 3.171], [1.59, 0.916, 3.771], [1.558, 0.897, 0.693], [0.008, 1.84, 6.3], [0.004, 1.841, 8.246], [1.594, 0.918, 8.867], [1.627, 0.935, 5.672], [-1.596, 4.592, 1.271], [-1.597, 4.593, 3.182], [-0.005, 3.673, 3.758], [-0.037, 3.655, 0.704], [-1.592, 4.592, 6.301], [-1.624, 4.574, 8.258], [-0.006, 3.675, 8.879], [-0.002, 3.676, 5.651], [3.18, 1.845, 1.264], [3.147, 1.861, 3.213], [4.774, 0.922, 3.787], [4.807, 0.941, 0.676], [3.174, 1.842, 6.308], [3.175, 1.878, 8.216], [4.767, 0.924, 8.853], [4.738, 0.937, 5.739], [1.601, 4.588, 1.263], [1.597, 4.553, 3.218], [3.188, 3.675, 3.786], [3.222, 3.694, 0.616], [1.592, 4.583, 6.311], [1.621, 4.569, 8.273], [3.185, 3.67, 8.855], [3.184, 3.634, 5.678], [0.004, 1.837, 11.409], [0.036, 1.854, 13.307], [1.59, 0.916, 13.907], [1.558, 0.897, 10.829], [-1.596, 4.592, 11.408], [-1.597, 4.593, 13.318], [-0.005, 3.673, 13.894], [-0.037, 3.655, 10.84], [3.18, 1.845, 11.401], [3.147, 1.861, 13.349], [4.774, 0.922, 13.923], [4.807, 0.941, 10.812], [1.601, 4.588, 11.399], [1.597, 4.553, 13.354], [3.188, 3.675, 13.922], [3.222, 3.694, 10.752], [0.0, 1.84, 16.494], [0.0, 1.879, 18.395], [1.584, 0.922, 19.051], [1.553, 0.937, 15.88], [0.0, 1.844, 21.627], [0.0, 1.839, 23.575], [1.587, 0.919, 24.221], [1.589, 0.919, 21.001], [-1.587, 4.592, 16.494], [-1.556, 4.574, 18.449], [0.0, 3.668, 19.045], [0.0, 3.633, 15.875], [-1.582, 4.589, 21.626], [-1.586, 4.593, 23.581], [0.0, 3.671, 24.222], [0.0, 3.671, 20.943], [3.182, 1.836, 16.485], [3.182, 1.838, 18.43], [4.78, 0.922, 19.051], [4.811, 0.937, 15.88], [3.182, 1.835, 21.635], [3.182, 1.834, 23.59], [4.777, 0.919, 24.221], [4.775, 0.919, 21.001], [1.587, 4.592, 16.494], [1.556, 4.574, 18.449], [3.182, 3.676, 19.06], [3.182, 3.677, 15.859], [1.582, 4.589, 21.626], [1.586, 4.593, 23.581], [3.182, 3.676, 24.21], [3.182, 3.674, 21.01], [0.0, 1.84, 26.794], [0.0, 1.879, 28.695], [1.584, 0.922, 29.351], [1.553, 0.937, 26.181], [-1.587, 4.592, 26.794], [-1.556, 4.574, 28.749], [0.0, 3.668, 29.345], [0.0, 3.633, 26.175], [3.182, 1.836, 26.785], [3.182, 1.838, 28.73], [4.78, 0.922, 29.351], [4.811, 0.937, 26.181], [1.587, 4.592, 26.794], [1.556, 4.574, 28.749], [3.182, 3.676, 29.36], [3.182, 3.677, 26.159]]}, "superlattice_after_relaxing": {"cell_A": [[6.364, 0.0, 0.0], [-3.182, 5.511, 0.0], [0.0, 0.0, 30.655]], "symbols": ["Al", "N", "Al", "N", "Ga", "N", "Ga", "N", "Al", "N", "Al", "N", "Ga", "N", "Ga", "N", "Ga", "N", "Ga", "N", "Al", "N", "Ga", "N", "Ga", "N", "Al", "N", "Ga", "N", "Al", "N", "Al", "N", "Al", "N", "Al", "N", "Al", "N", "Ga", "N", "Ga", "N", "Ga", "N", "Al", "N", "Al", "N", "Ga", "N", "Ga", "N", "Ga", "N", "Ga", "N", "Al", "N", "Ga", "N", "Ga", "N", "Ga", "N", "Ga", "N", "Ga", "N", "Ga", "N", "Ga", "N", "Ga", "N", "Ga", "N", "Ga", "N", "Al", "N", "Ga", "N", "Ga", "N", "Al", "N", "Ga", "N", "Ga", "N", "Ga", "N", "Ga", "N"], "positions_A": [[0.004, 1.844, 1.261], [0.037, 1.859, 3.163], [1.591, 0.916, 3.77], [1.551, 0.896, 0.677], [0.009, 1.839, 6.309], [0.005, 1.84, 8.255], [1.596, 0.918, 8.879], [1.627, 0.936, 5.673], [-1.585, 4.59, 1.261], [-1.589, 4.593, 3.174], [-0.005, 3.673, 3.767], [-0.04, 3.649, 0.625], [-1.593, 4.592, 6.307], [-1.625, 4.575, 8.265], [-0.005, 3.677, 8.887], [-0.002, 3.675, 5.658], [3.177, 1.836, 1.262], [3.148, 1.857, 3.209], [4.776, 0.922, 3.786], [4.81, 0.939, 0.666], [3.175, 1.843, 6.311], [3.176, 1.88, 8.222], [4.767, 0.924, 8.867], [4.739, 0.937, 5.74], [1.583, 4.586, 1.257], [1.591, 4.552, 3.213], [3.189, 3.675, 3.776], [3.218, 3.696, 0.663], [1.595, 4.583, 6.316], [1.624, 4.57, 8.281], [3.186, 3.671, 8.869], [3.185, 3.634, 5.673], [0.006, 1.84, 11.422], [0.039, 1.858, 13.315], [1.583, 0.916, 13.932], [1.56, 0.897, 10.842], [-1.593, 4.592, 11.425], [-1.592, 4.593, 13.337], [-0.005, 3.669, 13.926], [-0.037, 3.656, 10.848], [3.18, 1.845, 11.427], [3.148, 1.859, 13.381], [4.785, 0.923, 13.946], [4.806, 0.941, 10.828], [1.598, 4.588, 11.419], [1.594, 4.552, 13.374], [3.19, 3.68, 13.94], [3.223, 3.694, 10.769], [0.007, 1.844, 16.474], [0.004, 1.882, 18.379], [1.584, 0.922, 19.034], [1.55, 0.935, 15.833], [-0.001, 1.844, 21.613], [-0.001, 1.839, 23.57], [1.586, 0.919, 24.217], [1.589, 0.919, 20.991], [-1.585, 4.592, 16.47], [-1.555, 4.574, 18.432], [0.0, 3.669, 19.031], [-0.003, 3.631, 15.824], [-1.583, 4.59, 21.614], [-1.587, 4.593, 23.578], [0.0, 3.671, 24.217], [-0.001, 3.671, 20.934], [3.174, 1.838, 16.464], [3.179, 1.839, 18.414], [4.781, 0.923, 19.026], [4.812, 0.938, 15.896], [3.183, 1.835, 21.625], [3.182, 1.834, 23.588], [4.777, 0.918, 24.219], [4.775, 0.92, 20.986], [1.585, 4.583, 16.474], [1.556, 4.571, 18.435], [3.183, 3.677, 19.042], [3.185, 3.679, 15.825], [1.583, 4.591, 21.611], [1.586, 4.593, 23.576], [3.181, 3.676, 24.208], [3.182, 3.674, 20.999], [0.0, 1.841, 26.797], [0.001, 1.881, 28.704], [1.579, 0.919, 29.367], [1.552, 0.938, 26.185], [-1.587, 4.592, 26.798], [-1.553, 4.574, 28.757], [-0.005, 3.666, 29.366], [-0.0, 3.632, 26.178], [3.18, 1.835, 26.793], [3.179, 1.835, 28.748], [4.783, 0.924, 29.363], [4.81, 0.936, 26.189], [1.584, 4.591, 26.805], [1.552, 4.572, 28.771], [3.186, 3.679, 29.368], [3.18, 3.677, 26.168]]}, "run_times": ["r²SCAN+rVV10 relaxation of a strained layer in VASP, 2 runs (32 atoms): 1,260 to 1,412 s each on 16 vCPUs (AMD EPYC, Intel Xeon).", "r²SCAN and HSE06 levels of a strained layer in VASP, 2 runs (32 atoms): 2,213 to 2,691 s each on 16 vCPUs (AMD EPYC, Intel Xeon).", "r²SCAN levels of a strained layer, without and with spin–orbit coupling, in VASP, 2 runs (32 atoms): 656 to 847 s each on 16 vCPUs (Intel Xeon).", "r²SCAN relaxation of the superlattice in VASP, 2 runs (96 atoms): 1,823 to 6,059 s each on 60 vCPUs (AMD EPYC, Intel Xeon)."]}